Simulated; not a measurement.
{"series": "Core levels of the products of the adsorption of HCl on bare oxides", "what_changes": "the oxide", "about": "These values are gathered from the members' own records, and the series may have further members that aren't given here. A pair of members is compared in the methods that have both. The methods disagree on it if two put it in opposite orders, each by more than any stated margin, and it's otherwise too close to tell if one is within that margin. Signs are counted likewise. A percentage is null where the mean size is within the margin. Agreement between methods doesn't show that they're right.", "quantities": [{"quantity": "Cl 2p3/2 binding energy from the clean face's vacuum level, in eV", "methods_and_checks": ["Plane-wave PAW DFT in VASP 6.6.1, as the difference of total energies with and without a core hole, corrected on a surface for the hole's periodic images. Each functional takes the same structure, which r²SCAN+rVV10 in our DFT code relaxed, mostly from a learned potential's proposal. Each element's binding energies are tied to one measured line, so the functionals' agreement on their size shows little, and it's their changes between members that test them. The runs have a frozen core, and on our test molecules r²SCAN's 2p shifts of Al, Si, P and S were on average 6 to 7% larger than all-electron PySCF's, by up to 0.6 eV, and some metals' were off by as large a share or more. A small shift whose initial- and final-state parts nearly cancel can be off by a larger one. A member with unlike atoms of an element gives the sort that its note names. Unless the quantity names an element, that atom can be of another element from one member to the next, as the one that binds comes first. Outside metals each face has its own zero, its vacuum level, so a change of binding energy between faces includes that of their potentials, and spectra wouldn't show it as it stands. Members can differ in their site and coverage, and their own records have the known errors."], "members": [{"member": "bare MgO(100)", "note": "2p3/2 of Cl, bonded to Mg of the surface; its sort is unchecked against measurements", "r²SCAN": 202.05, "HSE06": 201.96, "PBEsol": 202.16}, {"member": "bare α-Al₂O₃(0001)", "note": "2p3/2 of Cl, bonded to Al of the surface; its sort is unchecked against measurements", "r²SCAN": 203.65, "HSE06": 203.62, "PBEsol": 203.7}, {"member": "bare Cu₂O(111)", "note": "2p3/2 of Cl, bonded to Cu of the surface; its own record has a doubt; its sort is unchecked against measurements", "r²SCAN": 203.06, "HSE06": 202.99, "PBEsol": 203.17}, {"member": "bare wurtzite ZnO(10-10)", "note": "2p3/2 of Cl, bonded to 2 Zn of the surface; its sort is unchecked against measurements", "r²SCAN": 203.76, "HSE06": 203.74, "PBEsol": 203.79}, {"member": "bare β-Ga₂O₃(010)", "note": "2p3/2 of Cl, bonded to Ga of the surface; its sort is unchecked against measurements", "r²SCAN": 204.61, "HSE06": 204.58, "PBEsol": 204.65}, {"member": "bare bixbyite Y₂O₃(111)", "note": "2p3/2 of Cl, bonded to 3 Y of the surface; its sort is unchecked against measurements", "r²SCAN": 203.38, "HSE06": 203.36, "PBEsol": 203.41}, {"member": "bare monoclinic ZrO₂(-111)", "note": "2p3/2 of Cl, bonded to Zr of the surface; its sort is unchecked against measurements", "r²SCAN": 203.24, "HSE06": 203.26, "PBEsol": 203.31}, {"member": "bare bixbyite In₂O₃(111)", "note": "2p3/2 of Cl, bonded to 2 In of the surface; its sort is unchecked against measurements", "r²SCAN": 203.55, "HSE06": 203.52, "PBEsol": 203.56}, {"member": "bare hexagonal La₂O₃(0001)", "note": "2p3/2 of Cl, bonded to 2 La of the surface; its own record has a doubt; its sort is unchecked against measurements. Its energy was slow to settle, as La₂O₃'s is without a hole too.", "r²SCAN": 202.5, "HSE06": 202.52, "PBEsol": 202.57}, {"member": "bare monoclinic HfO₂(-111)", "note": "2p3/2 of Cl, bonded to Hf of the surface; its sort is unchecked against measurements", "r²SCAN": 203.41, "HSE06": 203.4, "PBEsol": 203.47}], "agreement": {"margin": 0.1, "all methods": {"on_each_member's_sign": {"agree": 10, "disagree": 0}, "on_each_pair's_order": {"agree": 40, "disagree": 0, "too_close_to_tell": 5}}, "HSE06 against r²SCAN": {"on_each_member's_sign": {"agree": 10, "disagree": 0}, "on_each_pair's_order": {"agree": 42, "disagree": 0, "too_close_to_tell": 3}, "mean_difference": -0.026, "mean_absolute_difference_as_percent_of_the_mean_size": 0.0, "mean_absolute_difference_in_changes_between_members_as_percent_of_their_mean_size": 4.9}, "PBEsol against r²SCAN": {"on_each_member's_sign": {"agree": 10, "disagree": 0}, "on_each_pair's_order": {"agree": 40, "disagree": 0, "too_close_to_tell": 5}, "mean_difference": 0.058, "mean_absolute_difference_as_percent_of_the_mean_size": 0.0, "mean_absolute_difference_in_changes_between_members_as_percent_of_their_mean_size": 4.9}}}, {"quantity": "shift from free HCl's Cl bonded to H, in eV", "methods_and_checks": ["Plane-wave PAW DFT in VASP 6.6.1, as the difference of total energies with and without a core hole, corrected on a surface for the hole's periodic images. Each functional takes the same structure, which r²SCAN+rVV10 in our DFT code relaxed, mostly from a learned potential's proposal. Each element's binding energies are tied to one measured line, so the functionals' agreement on their size shows little, and it's their changes between members that test them. The runs have a frozen core, and on our test molecules r²SCAN's 2p shifts of Al, Si, P and S were on average 6 to 7% larger than all-electron PySCF's, by up to 0.6 eV, and some metals' were off by as large a share or more. A small shift whose initial- and final-state parts nearly cancel can be off by a larger one. A member with unlike atoms of an element gives the sort that its note names. Unless the quantity names an element, that atom can be of another element from one member to the next, as the one that binds comes first. Outside metals each face has its own zero, its vacuum level, so a change of binding energy between faces includes that of their potentials, and spectra wouldn't show it as it stands. Members can differ in their site and coverage, and their own records have the known errors."], "members": [{"member": "bare MgO(100)", "note": "2p3/2 of Cl, bonded to Mg of the surface; counted from free HCl's Cl bonded to H; its sort is unchecked against measurements", "r²SCAN": -5.34, "HSE06": -5.43, "PBEsol": -5.23}, {"member": "bare α-Al₂O₃(0001)", "note": "2p3/2 of Cl, bonded to Al of the surface; counted from free HCl's Cl bonded to H; its sort is unchecked against measurements", "r²SCAN": -3.74, "HSE06": -3.77, "PBEsol": -3.69}, {"member": "bare Cu₂O(111)", "note": "2p3/2 of Cl, bonded to Cu of the surface; counted from free HCl's Cl bonded to H; its own record has a doubt; its sort is unchecked against measurements", "r²SCAN": -4.33, "HSE06": -4.4, "PBEsol": -4.22}, {"member": "bare wurtzite ZnO(10-10)", "note": "2p3/2 of Cl, bonded to 2 Zn of the surface; counted from free HCl's Cl bonded to H; its sort is unchecked against measurements", "r²SCAN": -3.63, "HSE06": -3.65, "PBEsol": -3.6}, {"member": "bare β-Ga₂O₃(010)", "note": "2p3/2 of Cl, bonded to Ga of the surface; counted from free HCl's Cl bonded to H; its sort is unchecked against measurements", "r²SCAN": -2.78, "HSE06": -2.81, "PBEsol": -2.74}, {"member": "bare bixbyite Y₂O₃(111)", "note": "2p3/2 of Cl, bonded to 3 Y of the surface; counted from free HCl's Cl bonded to H; its sort is unchecked against measurements", "r²SCAN": -4.01, "HSE06": -4.03, "PBEsol": -3.98}, {"member": "bare monoclinic ZrO₂(-111)", "note": "2p3/2 of Cl, bonded to Zr of the surface; counted from free HCl's Cl bonded to H; its sort is unchecked against measurements", "r²SCAN": -4.15, "HSE06": -4.13, "PBEsol": -4.08}, {"member": "bare bixbyite In₂O₃(111)", "note": "2p3/2 of Cl, bonded to 2 In of the surface; counted from free HCl's Cl bonded to H; its sort is unchecked against measurements", "r²SCAN": -3.84, "HSE06": -3.87, "PBEsol": -3.83}, {"member": "bare hexagonal La₂O₃(0001)", "note": "2p3/2 of Cl, bonded to 2 La of the surface; counted from free HCl's Cl bonded to H; its own record has a doubt; its sort is unchecked against measurements. Its energy was slow to settle, as La₂O₃'s is without a hole too.", "r²SCAN": -4.89, "HSE06": -4.87, "PBEsol": -4.82}, {"member": "bare monoclinic HfO₂(-111)", "note": "2p3/2 of Cl, bonded to Hf of the surface; counted from free HCl's Cl bonded to H; its sort is unchecked against measurements", "r²SCAN": -3.98, "HSE06": -3.99, "PBEsol": -3.92}], "agreement": {"margin": 0.1, "all methods": {"on_each_member's_sign": {"agree": 10, "disagree": 0}, "on_each_pair's_order": {"agree": 40, "disagree": 0, "too_close_to_tell": 5}}, "HSE06 against r²SCAN": {"on_each_member's_sign": {"agree": 10, "disagree": 0}, "on_each_pair's_order": {"agree": 42, "disagree": 0, "too_close_to_tell": 3}, "mean_difference": -0.026, "mean_absolute_difference_as_percent_of_the_mean_size": 0.8, "mean_absolute_difference_in_changes_between_members_as_percent_of_their_mean_size": 4.9}, "PBEsol against r²SCAN": {"on_each_member's_sign": {"agree": 10, "disagree": 0}, "on_each_pair's_order": {"agree": 40, "disagree": 0, "too_close_to_tell": 5}, "mean_difference": 0.058, "mean_absolute_difference_as_percent_of_the_mean_size": 1.4, "mean_absolute_difference_in_changes_between_members_as_percent_of_their_mean_size": 4.9}}}, {"quantity": "shift from the substrate's own line, of a surface atom that the species has changed, in eV", "methods_and_checks": ["Plane-wave PAW DFT in VASP 6.6.1, as the difference of total energies with and without a core hole, corrected on a surface for the hole's periodic images. Each functional takes the same structure, which r²SCAN+rVV10 in our DFT code relaxed, mostly from a learned potential's proposal. Each element's binding energies are tied to one measured line, so the functionals' agreement on their size shows little, and it's their changes between members that test them. The runs have a frozen core, and on our test molecules r²SCAN's 2p shifts of Al, Si, P and S were on average 6 to 7% larger than all-electron PySCF's, by up to 0.6 eV, and some metals' were off by as large a share or more. A small shift whose initial- and final-state parts nearly cancel can be off by a larger one. A member with unlike atoms of an element gives the sort that its note names. Unless the quantity names an element, that atom can be of another element from one member to the next, as the one that binds comes first. Outside metals each face has its own zero, its vacuum level, so a change of binding energy between faces includes that of their potentials, and spectra wouldn't show it as it stands. Members can differ in their site and coverage, and their own records have the known errors."], "members": [{"member": "bare MgO(100)", "note": "2p3/2 of surface Mg bonded to 5 O, and to Cl of the species; its sort is unchecked against measurements", "r²SCAN": 0.71, "HSE06": 0.75, "PBEsol": 0.69}, {"member": "bare α-Al₂O₃(0001)", "note": "2p3/2 of surface Al bonded to 3 O, and to Cl of the species; its sort is unchecked against measurements", "r²SCAN": 0.01, "HSE06": 0.06, "PBEsol": 0.09}, {"member": "bare Cu₂O(111)", "note": "2p3/2 of surface Cu bonded to O, and to Cl of the species; its own record has a doubt; its sort is unchecked against measurements", "r²SCAN": 0.23, "HSE06": 0.2, "PBEsol": 0.24}, {"member": "bare wurtzite ZnO(10-10)", "note": "2p3/2 of surface Zn bonded to 3 O, and to Cl of the species; the mean of 1 at 0.35 and 1 at 0.89 in r²SCAN; its sort is unchecked against measurements", "r²SCAN": 0.62, "HSE06": 0.64, "PBEsol": 0.59}, {"member": "bare β-Ga₂O₃(010)", "note": "2p3/2 of surface Ga bonded to 3 O, and to Cl of the species; its sort is unchecked against measurements", "r²SCAN": 0.0, "HSE06": -0.05, "PBEsol": 0.04}, {"member": "bare bixbyite Y₂O₃(111)", "note": "3d5/2 of surface Y bonded to 5 O, and to Cl of the species; its sort is unchecked against measurements", "r²SCAN": 0.33, "HSE06": 0.33, "PBEsol": 0.3}, {"member": "bare monoclinic ZrO₂(-111)", "note": "3d5/2 of surface Zr bonded to 6 O, and to Cl of the species; its sort is unchecked against measurements", "r²SCAN": 0.07, "HSE06": 0.06, "PBEsol": 0.06}, {"member": "bare bixbyite In₂O₃(111)", "note": "3d5/2 of surface In bonded to 5 O, and to Cl of the species; its sort is unchecked against measurements", "r²SCAN": 0.24, "HSE06": 0.23, "PBEsol": 0.23}, {"member": "bare hexagonal La₂O₃(0001)", "note": "1s of surface O bonded to H and 3 La; its own record has a doubt; its sort is unchecked against measurements. Its energy was slow to settle, as La₂O₃'s is without a hole too.", "r²SCAN": 2.54, "HSE06": 2.6, "PBEsol": 2.29}, {"member": "bare monoclinic HfO₂(-111)", "note": "4f7/2 of surface Hf bonded to 6 O, and to Cl of the species; its sort is unchecked against measurements", "r²SCAN": 0.11, "HSE06": 0.12, "PBEsol": 0.1}], "agreement": {"margin": 0.1, "all methods": {"on_each_member's_sign": {"agree": 6, "disagree": 0, "too_close_to_tell": 4}, "on_each_pair's_order": {"agree": 34, "disagree": 0, "too_close_to_tell": 11}}, "HSE06 against r²SCAN": {"on_each_member's_sign": {"agree": 7, "disagree": 0, "too_close_to_tell": 3}, "on_each_pair's_order": {"agree": 35, "disagree": 0, "too_close_to_tell": 10}, "mean_difference": 0.008, "mean_absolute_difference_as_percent_of_the_mean_size": 5.8, "mean_absolute_difference_in_changes_between_members_as_percent_of_their_mean_size": 6.1}, "PBEsol against r²SCAN": {"on_each_member's_sign": {"agree": 6, "disagree": 0, "too_close_to_tell": 4}, "on_each_pair's_order": {"agree": 35, "disagree": 0, "too_close_to_tell": 10}, "mean_difference": -0.023, "mean_absolute_difference_as_percent_of_the_mean_size": 10.1, "mean_absolute_difference_in_changes_between_members_as_percent_of_their_mean_size": 11.8}}}]}